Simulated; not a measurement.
{"formula": "SmAuGe", "space_group": "P6_3mc", "property": "electric field gradients and quadrupole couplings", "method": {"name": "r²SCAN", "program": "our DFT code", "known_error": "These runs use's own PAW data, which differ from the ground state's."}, "notes": ["The gradients are for atoms at rest. Vzz is the tensor's principal value of largest size. A coupling is the size of eQVzz/h, for the isotope's tabulated quadrupole moment Q (Stone, IAEA, INDC(NDS)-0833, 2021).", "Spin–orbit coupling is left out, which can move the gradients at and beside Au. In our tests it moved some heavy elements' by next to nothing, and Bi's in Bi₂Se₃ by over half.", "In our tests on five metals of lanthanides with 4f in the core, each relaxed in both codes, our DFT code's and VASP's gradients at atoms other than the lanthanide and Pt differed by up to a quarter, and small ones and their asymmetries by more.", "Any hyperfine field from the 4f moments of Sm is left out.", "The remaining notes are on the crystal's structure and ground state.", "Sm is calculated as trivalent, with its 4f electrons held in the core, so their moment and levels are left out. Its PAW file is pslibrary's, regenerated with an added f projector that was set by agreement with VASP.", "The ground state's values with spin–orbit coupling are our DFT code's without it, plus the changes that VASP finds in r²SCAN, since our DFT code can't add it with our PAW files that hold 4f electrons in the core."], "caution": "Some of these results are doubtful; see the notes after them.", "values": {"sites": {"Sm": {"Vzz_1e21_V_per_m2": null}, "Au": {"Vzz_1e21_V_per_m2": 31.6, "asymmetry": 0.0, "Vzz_axis": "along c", "isotope": "197Au", "quadrupole_coupling_size_MHz": 418, "highest_NQR_line_MHz": 209}, "Ge": {"Vzz_1e21_V_per_m2": 0.75, "asymmetry": 0.0, "isotope": "73Ge", "quadrupole_coupling_size_MHz": 3.56, "highest_NQR_line_MHz": 0.593}}}, "structure": {"cell": {"a": 4.435, "c": 7.713}, "sites": [["Sm", "2a", 0, 0, 0], ["Au", "2b", "1/3", "2/3", 0.2269], ["Ge", "2b", "1/3", "2/3", 0.7843]], "relaxed_in": "r²SCAN", "starting_structure": "a calculated one from the Materials Project"}, "ground_state": {"method": "r²SCAN", "program": "our DFT code", "energy_above_hull_meV_per_atom": 0, "magnetic_order_without_4f_moments": "none"}, "notes_on_the_results": {"notes": ["In 10²¹ V/m², Vzz comes out as −0.06 (asymmetry 0.00) at Sm. That isn't given as a value, since the 4f electrons are frozen as a round shell, which leaves out their own gradient.", "By Löwdin's projections in our DFT code, Au's d orbitals hold 9.56 electrons, and dxy + dx²−y² − (dxz + dyz)/2 − dz² is −0.07, with z along the axis of Vzz. These counts move charge from anions to cations, so they compare only between sites with like neighbours, and to about 0.03 electron. A positive imbalance makes Vzz more positive, but uneven p orbitals, which aren't counted, often outweigh it.", "The gradient at Au is less sure than the known error says. Those of linear gold(I) were 11 to 38% too small, and those of square-planar gold(III) up to 1.9 mm/s off, most of all where the measured one is near zero.", "At Ge, a coarser mesh of k-points may change the gradient by up to a quarter, or by 0.04 × 10²¹ V/m² where it is small.", "The remaining notes are on the crystal's structure and ground state.", "Learned potentials relaxed some other structures of this formula and put them higher, and DFT didn't calculate them, so one may still be lower."]}, "run_times": {"this_property": ["Our DFT code, r²SCAN single point with electric field gradients (6 atoms, 3,971 k-points): 85 s on 4 vCPUs (Intel Xeon).", "Our DFT code, r²SCAN single point with electric field gradients on a coarser k-mesh as a check (6 atoms, 1,764 k-points): 36 s on 4 vCPUs (Intel Xeon).", "Our DFT code, r²SCAN single point (6 atoms, 847 k-points): 19 s on 4 vCPUs (AMD EPYC).", "Together these used 9.3 vCPU-minutes."]}}